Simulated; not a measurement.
{"formula": "NdAlGe", "space_group": "I4_1md", "property": "relaxed structure and ground state", "method": {"name": "SCAN", "program": "VASP 6.6.1", "in_general": "The crystal is relaxed with density functional theory in VASP, a plane-wave PAW code, using SCAN, a meta-GGA functional, with spin. DFT starts from a learned potential's guess (PET-MAD or PET-OMat) where that lies near the starting structure, and from the starting structure too where the guess goes far. A few collinear magnetic orders are tried wherever a moment survives, and the relaxation keeps the starting symmetry unless such an order lowers it. All this is at 0 K, for perfectly ordered crystals, without zero-point energy, spin–orbit coupling, a Hubbard U or long-range dispersion forces. VASP gives the energies, forces and stresses, and our own optimiser moves the atoms and the cell, with the stress corrected for the finite cutoff.", "caveats": ["Holding 4f in the core can leave false steps in formation energy against La and Lu, which keep it in the valence. We haven't measured them in SCAN. A frozen 4f shell overstates the lanthanides' contraction. In our r²SCAN tests against measured cells, insulators' volumes were typically 2% too large with Pr or Nd and 1 to 2% too small with Dy to Tm, against 0.5% too large with Y, La or Lu.", "Our PAW files hold the 4f electrons of Nd in the core, as those of a trivalent ion, so its 4f moments and levels are left out unless a method treats that shell by name."]}, "notes": ["Nd is calculated as trivalent, with its 4f electrons held in the core, so their moment and levels are left out.", "Holding 4f in the core can leave false steps in formation energy against La and Lu, which keep it in the valence. We haven't measured them in SCAN. A frozen 4f shell overstates the lanthanides' contraction. In our r²SCAN tests against measured cells, insulators' volumes were typically 2% too large with Pr or Nd and 1 to 2% too small with Dy to Tm, against 0.5% too large with Y, La or Lu."], "values": {"volume_Å3_per_atom": 21.96, "density_g_per_cm3": 6.15, "formation_energy_eV_per_atom": -0.769, "band_gap_eV": 0.0, "magnetic_order_without_4f_moments": "none"}, "structure": {"cell": {"a": 4.243, "c": 14.636}, "sites": [["Nd", "4a", 0, 0, 0], ["Al", "4a", 0, 0, 0.4155], ["Ge", "4a", 0, 0, 0.5814]], "relaxed_in": "SCAN", "starting_structure": "a calculated one from the Materials Project", "before_relaxation": {"space_group": "I4_1md", "cell": {"a": 4.268, "c": 14.655}, "sites": [["Nd", "4a", 0, 0, 0], ["Al", "4a", 0, 0, 0.416], ["Ge", "4a", 0, 0, 0.5821]]}}, "notes_on_the_results": {"notes": ["Relaxed NdAlGe: space group I4_1md, 6 atoms in the primitive cell, 21.96 Å³ per atom, 6.15 g/cm³", "Neighbours: Nd has 6 Al (2 at 3.22 and 4 at 3.25 Å) and 6 Ge (4 at 3.23 and 2 at 3.25 Å). Al has 3 Ge (1 at 2.43 and 2 at 2.45 Å) and 6 Nd (2 at 3.22 and 4 at 3.25 Å). Ge has 3 Al (1 at 2.43 and 2 at 2.45 Å) and 6 Nd (4 at 3.23 and 2 at 3.25 Å).", "Formation energy: −0.769 eV per atom, from double hcp Nd (space group P6_3/mmc), fcc Al (space group Fm-3m) and Ge (space group Fd-3m).", "Magnetism: no moments. No lower state came from starting with parallel spins. Nd's 4f moment is left out, since its 4f electrons are held in the core.", "Band gap (SCAN): none, as the valence and conduction bands overlap, by at least 0.22 eV. The density of states at the Fermi level, averaged over about 0.1 eV, is 0.05 per eV per atom."]}, "run_times": {"this_calculation": ["VASP, SCAN single point, 5 runs (6 atoms): from 68 s (243 k-points, light settings) to 3.9 min (243 k-points, spin-polarised, light settings) on 4 vCPUs (Intel Xeon), summing to 11 min.", "The learned potential PET-OMat, finite-difference Hessian to precondition DFT's relaxation (6 atoms): 9 s on 4 vCPUs (Intel Xeon).", "VASP, SCAN relaxation (6 atoms, 64 k-points, 4 steps): 3.5 min on 16 vCPUs (Intel Xeon).", "VASP, SCAN single point with band energies (6 atoms, 400 k-points, bands at 476 k-points): 14 min on 16 vCPUs (AMD EPYC).", "Together these used 5.6 vCPU-hours."]}}